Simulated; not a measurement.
{"property": "core-level binding energies and their shifts (XPS)", "surface": "Si(100)-(2×1), with one NH₂ and one H on each dimer, and every NH₂ on the same side of the row", "species": "What this step leaves on the surface.", "step": "First ligand exchange, on Si(100)-(2×1), with one NH₂ and one H on each dimer, and every NH₂ on the same side of the row: InMe₃ binds at N–H and loses Me as CH₄", "equation": "N–H* + InMe₃ → N–InMe₂* + CH₄", "notation": "A star marks what is bound to the surface. Me is methyl.", "molecules": ["InMe₃, trimethylindium (TMIn)", "CH₄, methane"], "structure_from": "r²SCAN+rVV10 in our DFT code relaxed it, after a search with a learned potential. In that functional the step's energy is -1.47 eV, where a negative one is downhill. That doesn't show that the step occurs, and the product may have lower forms.", "series": ["Core levels after a step on several surfaces: InMe₃ binds at X–H and loses Me as CH₄, changing the surface", "Core levels after a step on Si(100)-(2×1), with one NH₂ and one H on each dimer, and every NH₂ on the same side of the row: MMe₃ binds at N–H and loses Me as CH₄, changing the central atom M"], "slab": "The slab was cut from the bulk crystal, with 7 atomic layers and an H-capped back. The lowest 2 layers and their H are held. The top's arrangement is the lowest in DFT of several that annealing with the learned potential PET-MAD-S proposed. Here its cell has 56 Si, 4 N, 33 H, In and 2 C in all, on 1.18 nm², which makes 0.85 of the added species per nm².", "definition": "A binding energy is the energy that takes one electron out of that atom's core shell, with the other electrons relaxed and the nuclei held, as in the main line of an X-ray photoelectron spectrum (XPS). It counts from the clean face's vacuum level, with the substrate's own lines held where they are on the clean face, as spectra are aligned in practice. A measured spectrum counts from the sample's Fermi level, and so lies several eV lower, so it's the distances between the lines here, the substrate's included, that compare with one. A shift is this line less the other, so that a positive one is a higher binding energy. Its initial-state part is the change in the depth of the shell's Kohn–Sham level without a hole, and its final-state part is the rest, which is negative where the hole is better screened. Satellites, multiplets and vibrations are left out.", "method": "Plane-wave PAW DFT in VASP 6.6.1, in r²SCAN, HSE06 and PBEsol, all on that one structure, with a cutoff of 450 eV, real-space projectors, Gaussian smearing of 0.05 eV, a shifted 2×2 mesh, and the Coulomb kernel cut off across the vacuum. The PAW files are Si_GW, N_GW, H, In_d and C. Each energy is the difference of two self-consistent total energies, with and without the hole (ΔSCF). The hole is spherical and has no spin, and the rest of the core is frozen. The runs have no spin. The electron leaves the slab. Our own classical correction turns the thin slab, with a hole in every cell, into a thick solid with one hole. It treats the hole as a charge in a layered dielectric (after Komsa and Pasquarello, Phys. Rev. Lett. 110, 095505, 2013), whose permittivity is the slab's own answer to a field in r²SCAN. With a hole the bands' fillings are held, with few or no empty bands, so VASP's warnings of too few bands and of their order are expected. The energy is minimised until a step gains under 3 meV, or for at most 16 steps (twice, if those still gain over 30), in PBEsol from the ground state's orbitals, and then in each other functional from the last one's. That aims at the state which grows out of the ground state, though where the hole pulls an empty level down, electrons can drift into it. HSE06 took one point of that mesh, plus r²SCAN's change from there to the whole mesh. Charges are Bader's, from critic2, and count the hole's own. They're only a rough guide to a shift, since a hole makes its atom's basin swell, and the border between two atoms of one element moves easily. So a species' gain of Bader electrons overstates what the hole draws from the slab, most of all where its atom is bonded to the surface. A bond here is a distance within about 0.4 Å of the sum of two covalent radii.", "scale": "The calculation gives only differences, so each functional is made to match one measured line of each element, which no shift depends on: In 3d5/2 at 443.9 eV from the Fermi level in indium (as given by the X-Ray Data Booklet), with HSE06 made to match r²SCAN on InMe3 gas instead; C 1s at 290.84 eV in CH4 gas (as given by Wang and Chong, 2025); N 1s at 405.52 eV in NH3 gas (as given by Jana and Herbert, 2023); Si 2p3/2 at 107.1 eV in SiH4 gas (our estimate from the 107.3 eV that Ozaki et al., 2016 give for Si 2p, which we take for the doublet's centre). ", "known_errors": "Our lab check was on bare and ended faces of Si, Ge, diamond and SiC, small organic molecules on Si and Ge, and bare III–V faces. r²SCAN missed 31 measured shifts between two lines of one element in one sample by 0.12 eV on average, or 25% of their mean size (HSE06 by 0.12 eV and PBEsol by 0.14 eV), and by 0.6 at most, and had the right sign in 24 of the 25 of 0.2 eV or more. It missed 6 distances between lines of unlike elements by 0.17 eV on average, or 0.06% (HSE06 by 0.16 eV and PBEsol by 0.24 eV), and by 0.3 at most. In a change of those from one species or surface to another it missed by 0.23 eV, or 25% of the changes' mean size. That met our own marks. It had no case like this one, with such a species on this sort of substrate, so these values' errors may be larger. The scale of In is set in a metallic crystal, and carries over to other materials less well. On such scales r²SCAN's binding energies of gases were off from measurements by -0.1 to +0.1 eV for Sn, -1.2 to -0.3 eV for Ti, -1.1 to -0.3 eV for Cr, +0.3 to +0.4 eV for Fe and +0.2 to +0.9 eV for Co (at most 0.3%), and no other element was tested. A distance between such a line and another element's has that error too, and shifts between like compounds should be surer. On the molecules by which we chose the PAW files, r²SCAN's shifts differed on average from those of all-electron PySCF, whose whole core relaxes, by 0.04 eV for In (2%; 3 molecules; 0.08 eV in the final-state part alone), 0.05 eV for C (1%; 10 molecules; 0.03 eV in the final-state part alone), 0.04 eV for N (1%; 8 molecules; 0.02 eV in the final-state part alone) and 0.18 eV for Si (7%; 6 molecules; 0.11 eV in the final-state part alone). In tests on a few insulators and semiconductors, a line moved by 0.03 eV on average and 0.16 at most with the holes twice as far apart, at the same coverage (21 holes, in PBEsol); by 0.03 eV on average and 0.10 at most with a thicker slab (9 holes, in PBEsol); by 0.01 eV on average and 0.08 at most with a finer k-mesh (15 holes, in PBEsol); by 0.03 eV on average and 0.13 at most with a cutoff of 600 eV and exact projectors (9 holes, in r²SCAN). No shift of a surface species from a free molecule was checked against measurements, and such a one also has the error of the face's vacuum level. The lines are for this coverage, and include the field of the species in the other cells. In three PBEsol tests outside metals, a quarter of the coverage moved a line by 0.14 to 0.37 eV, or 14 to 27% of the species' change to the vacuum level. A line also depends on its structure: bonds 0.02 Å shorter moved one molecule's Hf 4f by 0.22 eV.", "substrate": {"about": "Its own lines are of a hole on one atom near the clean slab's middle, which is only 6 Å under its outermost atoms, moved by their initial-state shifts to the mean of that element's atoms there.", "binding_energy_eV": {"Si 2p3/2": {"r²SCAN": 103.25, "HSE06": 103.36, "PBEsol": 103.39}}, "standard_deviation_of_those_atoms'_levels_in_r²SCAN_eV": {"Si": 0.16}, "electronic_permittivity_in_the_slab's_middle_in_r²SCAN": 11.3, "change_of_the_vacuum_level_from_the_clean_face's_in_r²SCAN_eV": 0.18}, "lines": [{"line": "In 3d5/2", "atom": "In1", "which_is": "In in C2H6In, bonded to 2 C, and to 2 N of the surface", "atoms_like_it_with_itself": 1, "bond_lengths_ang": {"C": [2.16, 2.17], "surface N": [2.14, 2.44]}, "height_over_the_clean_face's_outermost_heavy_atom_ang": 1.3, "binding_energy_eV": {"r²SCAN": 448.43, "HSE06": 448.44, "PBEsol": 448.38}, "shifts": [{"from": "free InMe3's In bonded to 3 C", "eV": {"r²SCAN": -2.06, "HSE06": -2.06, "PBEsol": -2.12}, "initial-state_part_in_r²SCAN_eV": -0.53, "final-state_part_in_r²SCAN_eV": -1.53}], "in_r²SCAN": {"bader_charge_without_and_with_the_hole_e": [1.35, 1.72], "species'_gain_of_bader_electrons_with_the_hole": 0.28, "correction_for_the_hole's_images_already_included_eV": 3.05}}, {"line": "C 1s", "atom": "C2", "which_is": "C in C2H6In, bonded to 3 H and In", "atoms_like_it_with_itself": 2, "bond_lengths_ang": {"H": [1.09, 1.09, 1.09], "In": [2.17]}, "height_over_the_clean_face's_outermost_heavy_atom_ang": 2.4, "binding_energy_eV": {"r²SCAN": 287.94, "HSE06": 287.99, "PBEsol": 288.04}, "shifts": [{"from": "free InMe3's C bonded to 3 H and In", "eV": {"r²SCAN": -1.41, "HSE06": -1.4, "PBEsol": -1.44}, "initial-state_part_in_r²SCAN_eV": -0.21, "final-state_part_in_r²SCAN_eV": -1.2}], "in_r²SCAN": {"bader_charge_without_and_with_the_hole_e": [-0.2, -1.18], "species'_gain_of_bader_electrons_with_the_hole": 0.16, "correction_for_the_hole's_images_already_included_eV": 3.26}}, {"line": "N 1s", "atom": "N3", "which_is": "surface N bonded to 2 H and Si, and to In of the species", "atoms_like_it_with_itself": 1, "bond_lengths_ang": {"H": [1.02, 1.02], "Si": [1.81], "species In": [2.44]}, "height_over_the_clean_face's_outermost_heavy_atom_ang": -0.1, "binding_energy_eV": {"r²SCAN": 403.31, "HSE06": 403.35, "PBEsol": 403.26}, "in_r²SCAN": {"bader_charge_without_and_with_the_hole_e": [-1.59, -1.39], "correction_for_the_hole's_images_already_included_eV": 2.75}}, {"line": "N 1s", "atom": "N4", "which_is": "surface N bonded to H and Si, and to In of the species", "atoms_like_it_with_itself": 1, "bond_lengths_ang": {"H": [1.02], "Si": [1.71], "species In": [2.14]}, "height_over_the_clean_face's_outermost_heavy_atom_ang": 0.0, "binding_energy_eV": {"r²SCAN": 400.74, "HSE06": 400.76, "PBEsol": 400.87}, "in_r²SCAN": {"bader_charge_without_and_with_the_hole_e": [-1.76, -1.46], "correction_for_the_hole's_images_already_included_eV": 2.77}}], "agreement_of_the_functionals": {"shifts_whose_sign_they_agree_on": 2, "shifts_whose_sign_they_disagree_on": 0, "their_mean_span": "0.05 eV, or 3% of the shifts' mean size"}, "clean_face's_top_atoms'_binding_energies_in_r²SCAN_eV": ["N bonded to 2 H and Si, 0.0 Å deep: 402.50"], "structure": {"about": "In Å, with z along the outward normal. The atoms with lines are numbered, and the rest of the species and the slab's nearest atoms follow.", "cell_ang": [[10.872, 0.0, 0.0], [0.0, 10.872, 0.0], [0.0, 0.0, 24.0]], "atoms": ["In1 0.00 0.00 0.00", "C2 -1.16 1.48 1.06", "N3 1.15 1.63 -1.40", "N4 -1.37 -0.98 -1.32", "H -1.84 1.01 1.78", "H -1.77 2.05 0.35", "H -0.53 2.18 1.61", "C 1.68 -1.23 0.56", "H 1.40 -1.89 1.38", "H 2.01 -1.85 -0.28", "H 2.52 -0.62 0.88", "H -2.28 -0.56 -1.23", "H 1.93 1.99 -0.83", "H 0.46 2.38 -1.42", "Si -1.00 -1.45 -2.92", "Si 1.71 1.23 -3.07", "H 1.12 -3.60 -1.64", "H 3.83 -0.79 -1.62", "H -4.33 1.88 -1.62", "H -1.60 4.61 -1.62", "H -3.50 -3.37 -0.76", "Si 0.72 -3.16 -3.01", "Si 3.44 -0.45 -3.03", "Si -0.07 0.28 -4.27", "Si -2.76 -2.39 -4.21", "Si 2.66 3.04 -4.25"]}, "run_times": ["the ground state of a slab in VASP, in PBEsol and then r²SCAN, with its answer to a field (96 atoms): 463 s on 16 vCPUs (AMD EPYC).", "the ground state of a slab in VASP, in PBEsol and then r²SCAN and then HSE06 (96 atoms): 517 s on 16 vCPUs (AMD EPYC).", "a core hole of a slab in VASP, in PBEsol and then r²SCAN, 4 runs (96 atoms): 257 to 327 s each on 16 vCPUs (AMD EPYC, Intel Xeon).", "a core hole of a slab in VASP, in PBEsol and then r²SCAN and then HSE06, 4 runs (96 atoms): 309 to 458 s each on 16 vCPUs (AMD EPYC, Intel Xeon)."]}